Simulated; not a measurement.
{"formula": "LiCr2Se4", "space_group": "P2/m", "property": "relaxed structure and formation energy", "method": {"name": "r²SCAN", "program": "dft", "known_error": "On magnetic metals in our tests, it missed measured formation enthalpies by 0.08 eV per atom and volumes by 2% on average. Its competing phases and elements may have used any of our builds. Put on one zero, their energies agreed within 0.13 meV per atom in nine of ten, but about one magnetic run in fifty ended in another state."}, "notes": ["A learned potential took the relaxation's first steps, and DFT finished it. No distortion of lower symmetry was looked for, except any that an order of spins or orbitals brings, so the crystal may be unstable against one.", "The hull is built from a list of measured and predicted phases of these elements, in the same method. Most of those were relaxed by a learned potential and then loosely by DFT, which in a few left the potential's cell as it was.", "In our tests the cohesive energies of 22 transition metals missed by 0.4 eV per atom on average, and a compound carries its elements' errors in proportion.", "The states at the Fermi level are averaged over about 0.1 eV.", "A label such as Cr1 counts that element's sites, in the structure's order.", "The formation energy is relative to bcc Li, antiferromagnetic bcc Cr and trigonal Se.", "Our list of phases has no other structure of this formula, so none was compared.", "Without a U, r²SCAN can turn an insulating sulfide or selenide with moments into a metal, as r²SCAN did GaV₄S₈ in our tests, though most such metals had no gap in HSE06 either.", "r²SCAN can give a metal moments that are too large, or that the real one lacks, and can choose the wrong order."], "structure": {"cell": {"a": 6.213, "b": 3.603, "c": 6.328, "beta": 90.14}, "sites": [["Li", "1a", 0, 0, 0], ["Cr", "1c", 0, 0, 0.5], ["Cr", "1h", 0.5, 0.5, 0.5], ["Se", "2m", 0.3344, 0, 0.274], ["Se", "2n", 0.1674, 0.5, 0.7269]], "relaxed_in": "r²SCAN", "before_relaxation": {"source": "a guess, made by putting other elements into another crystal's structure, and relaxing or resizing it with learned potentials", "space_group": "P2/m", "cell": {"a": 6.201, "b": 3.599, "c": 6.365, "beta": 90.22}, "sites": [["Li", "1a", 0, 0, 0], ["Cr", "1c", 0, 0, 0.5], ["Cr", "1h", 0.5, 0.5, 0.5], ["Se", "2m", 0.334, 0, 0.274], ["Se", "2n", 0.1676, 0.5, 0.7275]]}}, "values": {"formation_energy_eV_per_atom": -0.916, "energy_above_hull_meV_per_atom": 21, "cohesive_energy_eV_per_atom": 3.58, "band_gap_eV": 0.0, "states_at_fermi_level_per_eV_per_atom": 0.35, "unenhanced_sommerfeld_coefficient_mJ_per_K2_per_mol_of_atoms": 0.82, "density_g_per_cm3": 5.0, "volume_Å3_per_atom": 20.23, "magnetic_order": "ferromagnetic", "kind_of_order_is_decided_in_this_method": true, "net_moment_μB_per_formula_unit": 5.17, "dimensions_of_bonding": 3, "is_polar": false, "nearest_neighbours_Å": {"Cr–Se": 2.52, "Li–Se": 2.7}, "neighbours": {"Li": "6 Se (2 at 2.70 and 4 at 2.71 Å) [LiSe₆ octahedron, angles 83 to 97°]", "Cr1": "6 Se (2 at 2.52 and 4 at 2.53 Å) [CrSe₆ octahedron]", "Cr2": "6 Se at 2.52 Å [CrSe₆ octahedron]", "Se1": "3 Cr at 2.52 Å and 1 Li at 2.70 Å", "Se2": "3 Cr (1 at 2.52 and 2 at 2.53 Å) and 2 Li at 2.71 Å"}, "shortest_distances_of_other_pairs_Å": {"Li–Cr": 3.16, "Cr–Cr": 3.59, "Li–Li": 3.6}, "lowest_mixture_of_other_formulas": [{"formula": "LiCrSe2", "space_group": "P-3m1", "share_of_atoms": 0.571, "formation_energy_eV_per_atom": -1.118, "structure_is_by_analogy": true}, {"formula": "Cr2Se3", "space_group": "R-3", "share_of_atoms": 0.357, "formation_energy_eV_per_atom": -0.834, "structure_is_from": "the Materials Project"}, {"formula": "Se", "share_of_atoms": 0.071}], "energy_above_that_mixture_meV_per_atom": 21}, "notes_on_the_results": {"notes": ["Through its 6 Se, Li shares faces with 2 Cr, edges with 2 Li, and corners with 12 Cr. Through its 6 Se, Cr1 shares faces with 2 Li, edges with 6 Cr, and corners with 4 Li. Through its 6 Se, Cr2 shares edges with 6 Cr, and corners with 8 Li.", "The relaxed crystal is itself among the listed phases, one built by analogy with a form of LiCr₂S₄."]}, "run_times": {"relaxation_and_ground_state": ["The learned potential PET-OMat, first guess at the structure, which DFT may not use (7 atoms): 9 s on 4 vCPUs (AMD EPYC).", "r²SCAN single point, 8 runs (7 atoms): from 13 s (216 k-points, light settings) to 31 s (240 k-points, spin-polarised, light settings) on 4 vCPUs (Intel Xeon), summing to 3.1 min.", "r²SCAN single point, 14 runs (spin-polarised): from 8 s (14 atoms, 112 k-points, light settings) to 67 s (14 atoms, 300 k-points) on 16 vCPUs (Intel Xeon), summing to 4.6 min.", "r²SCAN relaxation, 4 runs (spin-polarised): from 15 s (7 atoms, 252 k-points, 6 steps) to 50 s (14 atoms, 288 k-points, 6 steps) on 16 vCPUs (Intel Xeon), summing to 2.4 min.", "r²SCAN single point with band energies (7 atoms, 576 k-points, bands at 435 k-points, spin-polarised): 34 s on 16 vCPUs (Intel Xeon).", "Together these used 2.3 vCPU-hours."]}}